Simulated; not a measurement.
{"formula": "PdTiO4", "space_group": "I4_1md", "property": "point defect", "of": {"defect": "Pd vacancy"}, "method": {"name": "HSE06 supercell at one k-point, with the atoms held where r²SCAN left them after a search in PBEsol, and corrected for its size", "program": "VASP 6.6.1, with our DFT code for the band gap and the permittivities, and pydefect 0.10.1 for the correction"}, "notes": ["Charges from +2 to −4 were calculated, in a supercell of 96 atoms whose images lie 11.0 Å apart. There, at one mean-value k-point, away from Γ, VASP relaxed 41 defect structures with PBEsol, and then, with r²SCAN, the best at each charge that the defect held. A relaxation stops, often at its first step in the second functional, once it is predicted to gain under 4 meV more in the first or 8 meV in the second, and that gain is counted. One that runs out of steps may have up to 50 meV left. The size correction (after Kumagai and Oba) uses a static permittivity of 30 to 51 by axis.", "VASP then ran HSE06 on six of the defect's structures and on the perfect cell, with the atoms held. Those are the states that were stable in r²SCAN or might become so, and the hybrid hasn't tested any other charge. The valence-band top is the perfect cell's highest level, moved by r²SCAN's step from its k-point to the true top, and the gap of 2.2 eV is HSE06's by our DFT code.", "At a charge of −2 or above, the vacancy's holes can bond the anions around it in many ways. So further starting structures brought those anions together, or moved one towards the empty site. The most promising new structures, if any, were also relaxed in r²SCAN, and count where it finds them clearly lower. A still lower one isn't ruled out.", "Only the nearest neighbours are listed, so longer bonds may be left out."], "caution": "Some of these results are doubtful; see the notes after them.", "values": {"host_band_gap_eV": 2.16, "stable_charges": null, "transition_levels": [{"charges": "+2/0", "above_valence_band_eV": null, "below_conduction_band_eV": null}, {"charges": "0/-4", "above_valence_band_eV": null, "below_conduction_band_eV": null}]}, "structure": {"cell": {"a": 6.477, "c": 6.044}, "sites": [["Pd", "4a", 0, 0, 0], ["Ti", "4a", 0, 0, 0.4919], ["O", "8b", 0, 0.305, 0.5038], ["O", "8b", 0, 0.306, 0.99]], "relaxed_in": "r²SCAN", "starting_structure": "a calculated one from the Alexandria database"}, "ground_state": {"method": "r²SCAN", "program": "our DFT code", "energy_above_hull_meV_per_atom": 27, "magnetic_order": "none"}, "notes_on_the_results": {"notes": ["As the Fermi level rises through the gap, the defect's charge seems to go from +2 to 0, then −4. (+2/0) isn't settled, and came out 0.64 eV above the valence-band top and 1.52 eV below the conduction-band bottom. It takes more than one electron at once (negative U), and there the charge +1 lies 0.18 eV higher. (0/−4) isn't settled: at a charge of −3, the search for a trapped hole found only one that has at most a quarter of its orbital on any one atom, and whose depth this method can't give. Such a carrier can still be a small polaron that one atom shares with its neighbours. By r²SCAN or r²SCAN+rVV10, with the self-interaction taken out, most that we examined had over two thirds of their orbital on seven atoms. Whatever that state's energy, the charges −2 and −4 cross 1.10 eV above the valence-band top and 1.06 eV below the conduction-band bottom. The charge of 0 may not be stable at all, since the state at a charge of −3 may lie lower.", "Counting from the valence-band top, the study from r²SCAN's energies, in the same gap, has (+2/0) at 0.78 eV; (0/−4) unsettled at 1.19 eV. Not all of that study's levels are settled.", "At a charge of −4, its 6 nearest O (at first 1.98 to 2.01 Å away) move about 0.1 Å outwards. At a charge of 0, one O atom nearby moves 1.6 Å, into the empty site, and then has 2 O at 1.38 to 1.49 Å. At a charge of +2, one O atom nearby moves 1.8 Å, into the empty site, and then has 1 O at 1.28 Å, while one other O atom moves 0.9 Å, and 4 atoms have between them formed 2 O–O bonds of 1.28 to 1.38 Å.", "At a charge of +2, HSE06 leaves a force of 1.3 eV/Å, net of any in the perfect cell, on an atom, so that state might gain up to some tenths of an eV by relaxing.", "These further numbers aren't settled. By HSE06's own states, at +2, +1, 0, −1, −2 and −4, (0/−4) lies 0.87 eV below the conduction-band bottom.", "The remaining notes are on the crystal's structure and ground state.", "In our tests on compounds of Rh, Ir, Pd, Pt or Au with oxygen or a halogen, so narrow a gap in r²SCAN was typically 45 to 65% narrower than HSE06's, which may itself be too wide."], "on_the_method": {"known_error": "This sort of defect wasn't checked systematically, but donors' levels deeper than 0.1 eV were 0.3 eV from measured ones on average, and anion vacancies' 0.5 eV."}}, "run_times": {"this_property": ["Our DFT code, r²SCAN single point (12 atoms, 72 k-points): 9 s on 4 vCPUs (Intel Xeon).", "Our DFT code, HSE06 single point with band energies (12 atoms, 5×5×5 k-mesh, bands at 5 k-points): 54 s on 16 vCPUs (Intel Xeon).", "Our DFT code, r²SCAN single point with band energies (12 atoms, 192 k-points, bands at 4 k-points): 11 s on 4 vCPUs (Intel Xeon).", "Our DFT code, r²SCAN DFPT Γ-point phonons, permittivity and Born charges with their ground state (12 atoms, 192 k-points, further k-points of its own for the field's response): 56 s on 16 vCPUs (Intel Xeon).", "pydefect, finite-size charge corrections, 48 runs: 2 to 4 s each on 4 vCPUs, summing to 2.1 min.", "Its runs, timed or not, include those on the perfect crystal, and the semilocal search for the defect's structures."]}}